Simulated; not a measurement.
{"formula": "Cs2NpBr2Cl4", "space_group": "I4/mmm", "property": "refractive index and optical absorption", "method": {"name": "r²SCAN+rVV10 by independent particles, moved to HSE06's gap, without excitons, local fields, phonons or spin–orbit coupling", "program": "dft", "known_error": "We have no test on magnets, and in our tests on 54 other crystals with direct gaps over 1.2 eV, it missed the refractive index measured below the gap by 3% on average."}, "notes": ["In a magnet one shift for all transitions is crude, and those within an ion's own shell, which colour many such crystals, are missing. With Np, spin–orbit coupling could lower the edge by anything from almost nothing to about 1.2 eV, and no value from this spectrum is corrected for that. If p, d or f levels of Np form a band edge, spin–orbit coupling mixes them, which can brighten a weak or forbidden transition, though not one that parity forbids. r²SCAN+rVV10 misplaces the f levels of Np, so the transitions from or to them are unreliable.", "Spin–orbit coupling, which is left out, splits a partly filled f shell, and may change the gap and this spectrum markedly.", "The onsets share the error of HSE06's gap. We have no test on such magnets, and in our tests on four magnetic dioxides of actinides HSE06 missed the measured gap by 0.3 eV on average.", "Coordinates of k are in the reciprocal axes of the conventional cell.", "The remaining notes are on the crystal's structure and ground state.", "A partly filled 5f shell has several states in r²SCAN, and a calculation can end in one that is up to 0.1 eV per atom above the lowest, with another gap and another ranking of the magnetic orders.", "The ground state's moments on neptunium are the spins alone, without the orbital moments that spin–orbit coupling brings. The real moments on neptunium, and their order, may be quite different, or they may vanish.", "r²SCAN puts the filled 5f levels of neptunium too high and the empty ones too low, so the real gap may be much wider than r²SCAN's, as it was by 1.5 to 2 eV in our tests of three dioxides.", "With spin–orbit coupling a gap in r²SCAN+rVV10 is usually too narrow, so it needn't be nearer the real one than the gap without.", "r²SCAN+rVV10 can choose the wrong magnetic order, or give one to a crystal that really has none."], "caution": "The crystal's structure or ground state is in some doubt; see the notes after the results.", "structure": {"cell": {"a": 7.565, "c": 10.606}, "sites": [["Cs", "4d", 0, 0.5, 0.25], ["Np", "2a", 0, 0, 0], ["Br", "4e", 0, 0, 0.2603], ["Cl", "8h", 0.243, 0.243, 0]], "relaxed_in": "r²SCAN+rVV10", "starting_structure": "a calculated one from the Alexandria database"}, "values": {"refractive_index_at_long_wavelengths": 1.75, "electronic_permittivity": 3.07, "refractive_index_at_589_nm": 1.78, "refractive_index_at_589_nm_by_polarisation": {"across c": 1.77, "along c": 1.81}, "birefringence_at_long_wavelengths": 0.028, "birefringence_at_589_nm": 0.034, "abbe_number": 34, "onset_of_direct_absorption_at_1_per_μm_eV": 3.62, "onset_above_band_gap_eV": 0.18, "onset_of_direct_absorption_at_10_per_μm_eV": 5.0, "direct_absorption_at_589_nm_per_μm": 0, "efficiency_of_an_ideal_solar_cell_0.5_μm_thick_by_direct_absorption_percent": 0.6}, "ground_state": {"method": "r²SCAN+rVV10", "program": "dft", "energy_above_hull_meV_per_atom": 6, "magnetic_order": "ferromagnetic", "kind_of_order_is_decided_in_this_method": false}, "notes_on_the_results": {"notes": ["Every transition is moved up by 1.72 eV, which makes the least direct gap 3.44 eV, as in HSE06. That is also its band gap.", "The transition across r²SCAN+rVV10's least direct gap, at the zone-boundary point k = (0.5, 0, 0.5), is forbidden or nearly so: its Kane energy 2|p|²/m is under 0.01 eV. The first transition at that point whose mean Kane energy is 1 eV or more lies 2.87 eV higher.", "The polarisations' onsets lie close together: their spread, from where one reaches 1 per μm to where all do, is 0.03 eV.", "Up to 10 eV, the mean ε₂, smoothed by 0.1 eV, has peaks of 0.12 at 3.7 eV, 0.65 at 5.1 eV, 2.7 at 6.4 eV and 2.3 at 8.6 eV.", "The remaining notes are on the crystal's structure and ground state.", "The magnetic order is undecided, since the lowest states are too close to rank with confidence."]}, "run_times": {"this_property": ["HSE06 single point with band energies, 2 runs (9 atoms, 3×3×3 k-mesh, bands at 4 k-points, spin-polarised): 1.7 to 2.3 min each on 16 vCPUs (Intel Xeon).", "PBEsol+U single point, 2 runs (9 atoms, 2×2×2 k-mesh, spin-polarised): 8 s each on 4 vCPUs (Intel Xeon).", "PBEsol+U search for the lowest filling of the orbitals (9 atoms, 2×2×2 k-mesh, spin-polarised, light settings): 55 s on 4 vCPUs (Intel Xeon).", "r²SCAN+rVV10 single point with independent-particle optics, 2 runs (9 atoms, 5×5×5 k-mesh, spin-polarised): 81 s (1 k-point for the optics, 31 empty bands) and 11 min (65 empty bands, k·p interpolation between the k-points) on 4 vCPUs (Intel Xeon).", "Together these used 1.9 vCPU-hours."]}}